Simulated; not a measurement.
{"material": "amorphous Zr₀.₉La₀.₁O₁.₁₉N₀.₅₁ on GaN", "family": "amorphous insulators on GaN and silicon carbide", "design": {"channel": "GaN", "host": "Zr", "guest": "La", "share": 0.1, "nitrogen": 0.3}, "what": "one periodic stack of amorphous Zr₀.₉La₀.₁O₁.₁₉N₀.₅₁ and GaN(0001), with two interfaces", "formula": "Ga120La4Zr36H18N142O54", "method": "Quenched from the melt with the learned potential PET-MAD, and partly relaxed in r²SCAN with the channel's inner planes held. The barriers use this stack's line-up, HSE06 edges for the channel, and dielectric-dependent PBE0 edges for the vibrating glass. The channel is two mirrored halves, whose backs are capped with hydrogen and face each other across a gap.", "check_against_measurements": {"summary": "Barriers for holes were compared with 18 photoemission values from three groups, mostly of simple oxides on GaN. A change of insulator within one group's values was 0.63 eV off, against 1.03 eV for predicting no change, but among the metal oxides alone it was hardly better than predicting no change. Barriers for electrons failed the same check (1.6 eV off, no better than no change), and oxynitrides, the interface's own dipole and the other properties are unchecked.", "properties": {"barrier for holes": {"bar": "missed, with an error in a change of 0.63 eV, where 0.5 was allowed and predicting no change gives 1.03", "least_change_taken_as_resolved": "0.65 eV"}}, "failed": {"barrier for electrons": "an error in a change of 1.63 eV, against a bar of 0.50 and 1.60 for predicting no change"}}, "known_limit": "Against 12 measured cases on GaN and SiC, ten of this method's conduction edges were within about 0.8 eV, as often high as low. MgO's was about 3 eV too low, and that of an oxide of Al and Ti 1.5 eV too high. So a change in the barrier for electrons between insulators was no better than predicting none.", "caveats": ["By our own rule, a cell is partly crystallised if its cations' strongest Bragg peak is over half a perfect crystal's. Glassy ones have 0.15 to 0.4 of it, and some lie between.", "The hybrid's gaps of these glasses can miss those of real films by about 2 eV either way. Silica's is 9.9 eV against a measured 8.9 (Afanas'ev and Stesmans, 2000), and MgO's barriers on GaN are 2.3 eV for holes and 0.1 for electrons, against a measured 1.2 and 2.8 (Supardan and colleagues, 2019)."], "against_photoemission": "This very pair wasn't compared. In the check's ZrO₂ on GaN, the insulator's conduction edge over the channel's valence edge is 0.32 eV below one group's measured value, and the barrier for holes is 0.75 eV above one group's measured value. Nitrogen moves the valence edge, and this design may miss by another amount.", "quench_ps": 13.8, "partly_crystallised": false, "strongest_bragg_peak_of_the_cations": 0.211, "barriers_ev": {"electrons": 0.301, "holes": 0.295}, "r2scan_gap_at_one_k_point_ev": 2.174, "largest_force_left_ev_angstrom": 0.633, "structure_from_learned_potential": {"lattice_angstrom": [[9.567, 5.524, 0.0], [-9.567, 5.524, 0.0], [0.0, 0.0, 44.981]], "sites_fractional": [["Ga", 0.0001, 0.5006, 0.6238], ["Ga", 0.1627, 0.8319, 0.6218], ["Ga", 0.9988, 0.9997, 0.6244], ["Ga", 0.1671, 0.3336, 0.6255], ["Ga", 0.3357, 0.6713, 0.6236], ["Ga", 0.3312, 0.1652, 0.6264], ["Ga", 0.4998, 0.4996, 0.6253], ["Ga", 0.6659, 0.8311, 0.6233], ["Ga", 0.5074, 0.0019, 0.6236], ["Ga", 0.6652, 0.3332, 0.6251], ["Ga", 0.83, 0.6655, 0.6224], ["Ga", 0.8347, 0.1672, 0.6225], ["N", 0.1661, 0.6662, 0.609], ["N", 0.3358, 0.9996, 0.6111], ["N", 0.1668, 0.1669, 0.61], ["N", 0.3347, 0.5015, 0.6106], ["N", 0.5021, 0.8341, 0.6091], ["N", 0.4982, 0.3324, 0.6105], ["N", 0.6637, 0.6648, 0.6094], ["N", 0.8318, 0.9988, 0.6097], ["N", 0.6684, 0.1696, 0.6092], ["N", 0.8323, 0.4992, 0.6097], ["N", 0.9964, 0.8331, 0.609], ["N", 0.0012, 0.3342, 0.6096], ["Ga", 0.1666, 0.6662, 0.5658], ["Ga", 0.3342, 0.0009, 0.5666], ["Ga", 0.1672, 0.167, 0.5667], ["Ga", 0.3336, 0.4998, 0.5668], ["Ga", 0.5001, 0.8333, 0.5658], ["Ga", 0.4995, 0.3331, 0.5669], ["Ga", 0.6656, 0.6659, 0.566], ["Ga", 0.8335, 0.9998, 0.5661], ["Ga", 0.6669, 0.1674, 0.566], ["Ga", 0.8331, 0.4994, 0.5662], ["Ga", 0.9994, 0.8338, 0.5657], ["Ga", 0.0008, 0.3336, 0.5662], ["N", 0.0, 0.5, 0.5518], ["N", 0.1667, 0.8333, 0.5518], ["N", 0.0, 0.0, 0.5518], ["N", 0.1667, 0.3333, 0.5518], ["N", 0.3333, 0.6667, 0.5518], ["N", 0.3333, 0.1667, 0.5518], ["N", 0.5, 0.5, 0.5518], ["N", 0.6667, 0.8333, 0.5518], ["N", 0.5, 0.0, 0.5518], ["N", 0.6667, 0.3333, 0.5518], ["N", 0.8333, 0.6667, 0.5518], ["N", 0.8333, 0.1667, 0.5518], ["Ga", 0.0, 0.5, 0.5083], ["Ga", 0.1667, 0.8333, 0.5083], ["Ga", 0.0, 0.0, 0.5083], ["Ga", 0.1667, 0.3333, 0.5083], ["Ga", 0.3333, 0.6667, 0.5083], ["Ga", 0.3333, 0.1667, 0.5083], ["Ga", 0.5, 0.5, 0.5083], ["Ga", 0.6667, 0.8333, 0.5083], ["Ga", 0.5, 0.0, 0.5083], ["Ga", 0.6667, 0.3333, 0.5083], ["Ga", 0.8333, 0.6667, 0.5083], ["Ga", 0.8333, 0.1667, 0.5083], ["N", 0.1667, 0.6667, 0.4941], ["N", 0.3333, 1.0, 0.4941], ["N", 0.1667, 0.1667, 0.4941], ["N", 0.3333, 0.5, 0.4941], ["N", 0.5, 0.8333, 0.4941], ["N", 0.5, 0.3333, 0.4941], ["N", 0.6667, 0.6667, 0.4941], ["N", 0.8333, 1.0, 0.4941], ["N", 0.6667, 0.1667, 0.4941], ["N", 0.8333, 0.5, 0.4941], ["N", 0.0, 0.8333, 0.4941], ["N", 1.0, 0.3333, 0.4941], ["Ga", 0.1667, 0.6667, 0.4505], ["Ga", 0.3333, 1.0, 0.4505], ["Ga", 0.1667, 0.1667, 0.4505], ["Ga", 0.3333, 0.5, 0.4505], ["Ga", 0.5, 0.8333, 0.4505], ["Ga", 0.5, 0.3333, 0.4505], ["Ga", 0.6667, 0.6667, 0.4505], ["Ga", 0.8333, 1.0, 0.4505], ["Ga", 0.6667, 0.1667, 0.4505], ["Ga", 0.8333, 0.5, 0.4505], ["Ga", 0.0, 0.8333, 0.4505], ["Ga", 1.0, 0.3333, 0.4505], ["N", 0.0, 0.5, 0.4363], ["N", 0.1667, 0.8333, 0.4363], ["N", 0.0, 0.0, 0.4363], ["N", 0.1667, 0.3333, 0.4363], ["N", 0.3333, 0.6667, 0.4363], ["N", 0.3333, 0.1667, 0.4363], ["N", 0.5, 0.5, 0.4363], ["N", 0.6667, 0.8333, 0.4363], ["N", 0.5, 0.0, 0.4363], ["N", 0.6667, 0.3333, 0.4363], ["N", 0.8333, 0.6667, 0.4363], ["N", 0.8333, 0.1667, 0.4363], ["Ga", 0.0, 0.5, 0.3928], ["Ga", 0.1667, 0.8333, 0.3928], ["Ga", 0.0, 0.0, 0.3928], ["Ga", 0.1667, 0.3333, 0.3928], ["Ga", 0.3333, 0.6667, 0.3928], ["Ga", 0.3333, 0.1667, 0.3928], ["Ga", 0.5, 0.5, 0.3928], ["Ga", 0.6667, 0.8333, 0.3928], ["Ga", 0.5, 0.0, 0.3928], ["Ga", 0.6667, 0.3333, 0.3928], ["Ga", 0.8333, 0.6667, 0.3928], ["Ga", 0.8333, 0.1667, 0.3928], ["N", 0.1667, 0.6667, 0.3786], ["N", 0.3333, 1.0, 0.3786], ["N", 0.1667, 0.1667, 0.3786], ["N", 0.3333, 0.5, 0.3786], ["N", 0.5, 0.8333, 0.3786], ["N", 0.5, 0.3333, 0.3786], ["N", 0.6667, 0.6667, 0.3786], ["N", 0.8333, 1.0, 0.3786], ["N", 0.6667, 0.1667, 0.3786], ["N", 0.8333, 0.5, 0.3786], ["N", 0.0, 0.8333, 0.3786], ["N", 1.0, 0.3333, 0.3786], ["H", 0.3333, 1.0, 0.3559], ["H", 0.1667, 0.1667, 0.3559], ["H", 0.3333, 0.5, 0.3559], ["H", 0.5, 0.8333, 0.3559], ["H", 0.6667, 0.6667, 0.3559], ["H", 0.6667, 0.1667, 0.3559], ["H", 0.8333, 0.5, 0.3559], ["H", 0.0, 0.8333, 0.3559], ["H", 1.0, 0.3333, 0.3559], ["Ga", 0.0048, 0.5067, 0.0013], ["Ga", 0.172, 0.8429, 0.0011], ["Ga", 0.0053, 0.0072, 0.0006], ["Ga", 0.1752, 0.3454, 0.9999], ["Ga", 0.3401, 0.6747, 0.9995], ["Ga", 0.3379, 0.1751, 0.999], ["Ga", 0.5022, 0.5026, 0.001], ["Ga", 0.6713, 0.8356, 0.0008], ["Ga", 0.5023, 0.0051, 0.9989], ["Ga", 0.6703, 0.3383, 0.9998], ["Ga", 0.834, 0.6675, 0.9999], ["Ga", 0.8337, 0.1676, 0.9996], ["N", 0.1719, 0.6741, 0.0145], ["N", 0.339, 0.0082, 0.0142], ["N", 0.17, 0.1741, 0.014], ["N", 0.3387, 0.5084, 0.015], ["N", 0.5065, 0.8413, 0.0138], ["N", 0.5043, 0.3374, 0.0145], ["N", 0.6686, 0.6691, 0.0147], ["N", 0.8377, 0.0043, 0.0143], ["N", 0.6686, 0.1707, 0.0136], ["N", 0.8366, 0.5036, 0.0144], ["N", 0.0019, 0.8378, 0.0138], ["N", 0.0019, 0.336, 0.013], ["Ga", 0.1678, 0.6677, 0.0578], ["Ga", 0.3347, 0.0015, 0.0576], ["Ga", 0.1675, 0.1677, 0.0575], ["Ga", 0.3342, 0.5012, 0.058], ["Ga", 0.5007, 0.8345, 0.0574], ["Ga", 0.5005, 0.3336, 0.0577], ["Ga", 0.6668, 0.6668, 0.0579], ["Ga", 0.834, 0.0006, 0.0578], ["Ga", 0.6666, 0.167, 0.0574], ["Ga", 0.8334, 0.5004, 0.0578], ["Ga", 0.0001, 0.8337, 0.0576], ["Ga", 0.0003, 0.3333, 0.0573], ["N", 0.0, 0.5, 0.072], ["N", 0.1667, 0.8333, 0.072], ["N", 0.0, 0.0, 0.072], ["N", 0.1667, 0.3333, 0.072], ["N", 0.3333, 0.6667, 0.072], ["N", 0.3333, 0.1667, 0.072], ["N", 0.5, 0.5, 0.072], ["N", 0.6667, 0.8333, 0.072], ["N", 0.5, 0.0, 0.072], ["N", 0.6667, 0.3333, 0.072], ["N", 0.8333, 0.6667, 0.072], ["N", 0.8333, 0.1667, 0.072], ["Ga", 0.0, 0.5, 0.1155], ["Ga", 0.1667, 0.8333, 0.1155], ["Ga", 0.0, 0.0, 0.1155], ["Ga", 0.1667, 0.3333, 0.1155], ["Ga", 0.3333, 0.6667, 0.1155], ["Ga", 0.3333, 0.1667, 0.1155], ["Ga", 0.5, 0.5, 0.1155], ["Ga", 0.6667, 0.8333, 0.1155], ["Ga", 0.5, 0.0, 0.1155], ["Ga", 0.6667, 0.3333, 0.1155], ["Ga", 0.8333, 0.6667, 0.1155], ["Ga", 0.8333, 0.1667, 0.1155], ["N", 0.1667, 0.6667, 0.1297], ["N", 0.3333, 1.0, 0.1297], ["N", 0.1667, 0.1667, 0.1297], ["N", 0.3333, 0.5, 0.1297], ["N", 0.5, 0.8333, 0.1297], ["N", 0.5, 0.3333, 0.1297], ["N", 0.6667, 0.6667, 0.1297], ["N", 0.8333, 1.0, 0.1297], ["N", 0.6667, 0.1667, 0.1297], ["N", 0.8333, 0.5, 0.1297], ["N", 0.0, 0.8333, 0.1297], ["N", 1.0, 0.3333, 0.1297], ["Ga", 0.1667, 0.6667, 0.1732], ["Ga", 0.3333, 1.0, 0.1732], ["Ga", 0.1667, 0.1667, 0.1732], ["Ga", 0.3333, 0.5, 0.1732], ["Ga", 0.5, 0.8333, 0.1732], ["Ga", 0.5, 0.3333, 0.1732], ["Ga", 0.6667, 0.6667, 0.1732], ["Ga", 0.8333, 1.0, 0.1732], ["Ga", 0.6667, 0.1667, 0.1732], ["Ga", 0.8333, 0.5, 0.1732], ["Ga", 0.0, 0.8333, 0.1732], ["Ga", 1.0, 0.3333, 0.1732], ["N", 0.0, 0.5, 0.1874], ["N", 0.1667, 0.8333, 0.1874], ["N", 0.0, 0.0, 0.1874], ["N", 0.1667, 0.3333, 0.1874], ["N", 0.3333, 0.6667, 0.1874], ["N", 0.3333, 0.1667, 0.1874], ["N", 0.5, 0.5, 0.1874], ["N", 0.6667, 0.8333, 0.1874], ["N", 0.5, 0.0, 0.1874], ["N", 0.6667, 0.3333, 0.1874], ["N", 0.8333, 0.6667, 0.1874], ["N", 0.8333, 0.1667, 0.1874], ["Ga", 0.0, 0.5, 0.231], ["Ga", 0.1667, 0.8333, 0.231], ["Ga", 0.0, 0.0, 0.231], ["Ga", 0.1667, 0.3333, 0.231], ["Ga", 0.3333, 0.6667, 0.231], ["Ga", 0.3333, 0.1667, 0.231], ["Ga", 0.5, 0.5, 0.231], ["Ga", 0.6667, 0.8333, 0.231], ["Ga", 0.5, 0.0, 0.231], ["Ga", 0.6667, 0.3333, 0.231], ["Ga", 0.8333, 0.6667, 0.231], ["Ga", 0.8333, 0.1667, 0.231], ["N", 0.1667, 0.6667, 0.2452], ["N", 0.3333, 1.0, 0.2452], ["N", 0.1667, 0.1667, 0.2452], ["N", 0.3333, 0.5, 0.2452], ["N", 0.5, 0.8333, 0.2452], ["N", 0.5, 0.3333, 0.2452], ["N", 0.6667, 0.6667, 0.2452], ["N", 0.8333, 1.0, 0.2452], ["N", 0.6667, 0.1667, 0.2452], ["N", 0.8333, 0.5, 0.2452], ["N", 0.0, 0.8333, 0.2452], ["N", 1.0, 0.3333, 0.2452], ["H", 0.3333, 1.0, 0.2679], ["H", 0.1667, 0.1667, 0.2679], ["H", 0.3333, 0.5, 0.2679], ["H", 0.5, 0.8333, 0.2679], ["H", 0.6667, 0.6667, 0.2679], ["H", 0.6667, 0.1667, 0.2679], ["H", 0.8333, 0.5, 0.2679], ["H", 0.0, 0.8333, 0.2679], ["H", 1.0, 0.3333, 0.2679], ["Zr", 0.3314, 0.6384, 0.8125], ["O", 0.754, 0.6742, 0.8517], ["O", 0.6946, 0.8469, 0.9593], ["O", 0.2121, 0.0801, 0.9022], ["Zr", 0.1447, 0.2164, 0.8064], ["Zr", 0.0987, 0.5942, 0.7528], ["N", 0.7983, 0.8612, 0.782], ["O", 0.5048, 0.009, 0.9557], ["Zr", 0.1803, 0.3807, 0.8753], ["N", 0.3265, 0.1635, 0.6689], ["O", 0.691, 0.9328, 0.8476], ["N", 0.9564, 0.1933, 0.7892], ["O", 0.1684, 0.9797, 0.7271], ["O", 0.4697, 0.1604, 0.7223], ["La", 0.551, 0.0473, 0.8589], ["O", 0.9346, 0.4549, 0.7798], ["O", 0.4056, 0.0686, 0.7765], ["O", 0.6691, 0.3189, 0.7679], ["O", 0.8198, 0.6645, 0.6644], ["Zr", 0.664, 0.9875, 0.9334], ["O", 0.4728, 0.7633, 0.8947], ["O", 0.016, 0.2595, 0.8458], ["N", 0.0379, 0.2305, 0.9037], ["N", 0.6054, 0.9624, 0.78], ["Zr", 0.8717, 0.0916, 0.8772], ["N", 0.0337, 0.7808, 0.8404], ["N", 0.349, 0.3208, 0.7827], ["Zr", 0.8232, 0.328, 0.6874], ["O", 0.5362, 0.9947, 0.6648], ["Zr", 0.4825, 0.4613, 0.8138], ["Zr", 0.7738, 0.0247, 0.8063], ["O", 0.2879, 0.8606, 0.9049], ["O", 0.4776, 0.6208, 0.7825], ["N", 0.7233, 0.1249, 0.8975], ["N", 0.1498, 0.4531, 0.732], ["N", 0.9666, 0.7204, 0.7735], ["Zr", 0.9593, 0.9134, 0.7454], ["O", 0.1603, 0.7075, 0.7147], ["O", 0.0566, 0.6122, 0.8975], ["O", 0.4999, 0.4955, 0.9596], ["O", 0.6673, 0.8226, 0.6655], ["N", 0.1966, 0.4419, 0.7932], ["Zr", 0.4056, 0.5737, 0.9312], ["Zr", 0.1454, 0.1643, 0.6881], ["La", 0.8676, 0.3508, 0.9258], ["O", 0.0096, 0.014, 0.9575], ["O", 0.131, 0.0447, 0.7833], ["La", 0.218, 0.8878, 0.8031], ["N", 0.7298, 0.1899, 0.8247], ["O", 0.2041, 0.3668, 0.9588], ["O", 0.9, 0.496, 0.7219], ["O", 0.3317, 0.31, 0.722], ["O", 0.9828, 0.0177, 0.8427], ["O", 0.7619, 0.4772, 0.9031], ["Zr", 0.1867, 0.5208, 0.6855], ["O", 0.2857, 0.3214, 0.8433], ["Zr", 0.1688, 0.1995, 0.9354], ["Zr", 0.9006, 0.6179, 0.873], ["Zr", 0.9867, 0.6741, 0.688], ["N", 0.3474, 0.685, 0.9575], ["Zr", 0.8622, 0.8352, 0.9358], ["O", 0.0175, 0.5239, 0.9599], ["O", 0.2858, 0.0527, 0.848], ["O", 0.8221, 0.6709, 0.9593], ["N", 0.775, 0.1816, 0.7237], ["O", 0.5923, 0.6027, 0.9081], ["O", 0.8726, 0.7285, 0.7193], ["O", 0.4708, 0.6086, 0.8409], ["N", 0.9996, 0.5044, 0.6673], ["Zr", 0.6748, 0.6733, 0.6938], ["Zr", 0.6873, 0.9924, 0.6907], ["O", 0.1907, 0.8575, 0.9596], ["Zr", 0.6024, 0.8062, 0.7547], ["Zr", 0.7846, 0.5326, 0.7519], ["Zr", 0.9694, 0.2491, 0.745], ["O", 0.682, 0.3524, 0.9583], ["O", 0.5254, 0.5069, 0.6677], ["Zr", 0.007, 0.3967, 0.8169], ["O", 0.9606, 0.8022, 0.8996], ["N", 0.3334, 0.1803, 0.9573], ["Zr", 0.362, 0.0486, 0.9318], ["O", 0.7463, 0.8685, 0.7209], ["O", 0.5381, 0.3306, 0.8379], ["Zr", 0.7066, 0.3498, 0.8132], ["N", 0.1664, 0.3428, 0.668], ["O", 0.3358, 0.3618, 0.9034], ["N", 0.0265, 0.1181, 0.7295], ["N", 0.6629, 0.3266, 0.668], ["Zr", 0.5861, 0.4107, 0.9288], ["O", 0.3634, 0.8213, 0.8384], ["O", 0.9992, 0.0111, 0.6651], ["Zr", 0.3087, 0.1499, 0.7519], ["Zr", 0.2689, 0.7077, 0.8763], ["Zr", 0.3763, 0.2315, 0.8728], ["Zr", 0.5911, 0.1088, 0.752], ["Zr", 0.8581, 0.7423, 0.8088], ["O", 0.6342, 0.4972, 0.7221], ["Zr", 0.0818, 0.9448, 0.8671], ["O", 0.8231, 0.1643, 0.6646], ["O", 0.6894, 0.5421, 0.7959], ["O", 0.5301, 0.927, 0.7232], ["Zr", 0.4968, 0.3227, 0.6903], ["O", 0.2608, 0.7208, 0.7792], ["O", 0.1352, 0.8208, 0.6629], ["La", 0.3357, 0.9375, 0.6931], ["O", 0.2353, 0.5419, 0.9059], ["O", 0.8065, 0.15, 0.9582], ["N", 0.1746, 0.5402, 0.8461], ["O", 0.8762, 0.4791, 0.8387], ["Zr", 0.635, 0.7447, 0.8742], ["N", 0.7796, 0.9094, 0.903], ["O", 0.3301, 0.6857, 0.6646], ["Zr", 0.1782, 0.6902, 0.9396], ["N", 0.5013, 0.2171, 0.9032], ["O", 0.4847, 0.6326, 0.725], ["Zr", 0.3359, 0.4654, 0.7504]]}, "structure_after_r2scan": {"lattice_angstrom": [[9.567, 5.524, 0.0], [-9.567, 5.524, 0.0], [0.0, 0.0, 44.981]], "sites_fractional": [["Ga", 1.0, 0.5002, 0.6254], ["Ga", 0.1617, 0.8307, 0.6219], ["Ga", 0.9991, 0.0008, 0.6235], ["Ga", 0.1668, 0.3349, 0.6266], ["Ga", 0.333, 0.6707, 0.6238], ["Ga", 0.3295, 0.1659, 0.6265], ["Ga", 0.4995, 0.5, 0.6246], ["Ga", 0.6668, 0.8326, 0.6221], ["Ga", 0.5063, 0.0013, 0.6234], ["Ga", 0.6643, 0.3334, 0.6262], ["Ga", 0.8321, 0.666, 0.6213], ["Ga", 0.8335, 0.1669, 0.6231], ["N", 0.1641, 0.6653, 0.609], ["N", 0.3345, 0.9994, 0.6112], ["N", 0.1669, 0.1689, 0.6099], ["N", 0.3343, 0.5022, 0.6107], ["N", 0.5009, 0.8335, 0.6089], ["N", 0.4981, 0.3325, 0.6106], ["N", 0.6646, 0.6652, 0.609], ["N", 0.8322, 0.0004, 0.6092], ["N", 0.6678, 0.1699, 0.6095], ["N", 0.8322, 0.4981, 0.6099], ["N", 0.9975, 0.8344, 0.6085], ["N", 0.0006, 0.3341, 0.6103], ["Ga", 0.1659, 0.6657, 0.566], ["Ga", 0.3339, 0.0009, 0.5668], ["Ga", 0.1674, 0.1679, 0.5668], ["Ga", 0.3332, 0.4998, 0.5669], ["Ga", 0.4997, 0.8332, 0.5658], ["Ga", 0.4999, 0.333, 0.567], ["Ga", 0.6657, 0.6659, 0.5657], ["Ga", 0.8336, 0.0005, 0.5659], ["Ga", 0.6671, 0.1678, 0.5662], ["Ga", 0.8333, 0.4986, 0.5664], ["Ga", 0.9997, 0.834, 0.5655], ["Ga", 0.0009, 0.3339, 0.5667], ["N", 0.0, 0.5, 0.5518], ["N", 0.1667, 0.8333, 0.5518], ["N", 0.0, 0.0, 0.5518], ["N", 0.1667, 0.3333, 0.5518], ["N", 0.3333, 0.6667, 0.5518], ["N", 0.3333, 0.1667, 0.5518], ["N", 0.5, 0.5, 0.5518], ["N", 0.6667, 0.8333, 0.5518], ["N", 0.5, 0.0, 0.5518], ["N", 0.6667, 0.3333, 0.5518], ["N", 0.8333, 0.6667, 0.5518], ["N", 0.8333, 0.1667, 0.5518], ["Ga", 0.0, 0.5, 0.5083], ["Ga", 0.1667, 0.8333, 0.5083], ["Ga", 0.0, 0.0, 0.5083], ["Ga", 0.1667, 0.3333, 0.5083], ["Ga", 0.3333, 0.6667, 0.5083], ["Ga", 0.3333, 0.1667, 0.5083], ["Ga", 0.5, 0.5, 0.5083], ["Ga", 0.6667, 0.8333, 0.5083], ["Ga", 0.5, 0.0, 0.5083], ["Ga", 0.6667, 0.3333, 0.5083], ["Ga", 0.8333, 0.6667, 0.5083], ["Ga", 0.8333, 0.1667, 0.5083], ["N", 0.1667, 0.6667, 0.4941], ["N", 0.3333, 1.0, 0.4941], ["N", 0.1667, 0.1667, 0.4941], ["N", 0.3333, 0.5, 0.4941], ["N", 0.5, 0.8333, 0.4941], ["N", 0.5, 0.3333, 0.4941], ["N", 0.6667, 0.6667, 0.4941], ["N", 0.8333, 1.0, 0.4941], ["N", 0.6667, 0.1667, 0.4941], ["N", 0.8333, 0.5, 0.4941], ["N", 0.0, 0.8333, 0.4941], ["N", 1.0, 0.3333, 0.4941], ["Ga", 0.1667, 0.6667, 0.4505], ["Ga", 0.3333, 1.0, 0.4505], ["Ga", 0.1667, 0.1667, 0.4505], ["Ga", 0.3333, 0.5, 0.4505], ["Ga", 0.5, 0.8333, 0.4505], ["Ga", 0.5, 0.3333, 0.4505], ["Ga", 0.6667, 0.6667, 0.4505], ["Ga", 0.8333, 1.0, 0.4505], ["Ga", 0.6667, 0.1667, 0.4505], ["Ga", 0.8333, 0.5, 0.4505], ["Ga", 0.0, 0.8333, 0.4505], ["Ga", 1.0, 0.3333, 0.4505], ["N", 0.0, 0.5, 0.4363], ["N", 0.1667, 0.8333, 0.4363], ["N", 0.0, 0.0, 0.4363], ["N", 0.1667, 0.3333, 0.4363], ["N", 0.3333, 0.6667, 0.4363], ["N", 0.3333, 0.1667, 0.4363], ["N", 0.5, 0.5, 0.4363], ["N", 0.6667, 0.8333, 0.4363], ["N", 0.5, 0.0, 0.4363], ["N", 0.6667, 0.3333, 0.4363], ["N", 0.8333, 0.6667, 0.4363], ["N", 0.8333, 0.1667, 0.4363], ["Ga", 0.0, 0.5, 0.3928], ["Ga", 0.1667, 0.8333, 0.3928], ["Ga", 0.0, 0.0, 0.3928], ["Ga", 0.1667, 0.3333, 0.3928], ["Ga", 0.3333, 0.6667, 0.3928], ["Ga", 0.3333, 0.1667, 0.3928], ["Ga", 0.5, 0.5, 0.3928], ["Ga", 0.6667, 0.8333, 0.3928], ["Ga", 0.5, 0.0, 0.3928], ["Ga", 0.6667, 0.3333, 0.3928], ["Ga", 0.8333, 0.6667, 0.3928], ["Ga", 0.8333, 0.1667, 0.3928], ["N", 0.1667, 0.6667, 0.3786], ["N", 0.3333, 1.0, 0.3786], ["N", 0.1667, 0.1667, 0.3786], ["N", 0.3333, 0.5, 0.3786], ["N", 0.5, 0.8333, 0.3786], ["N", 0.5, 0.3333, 0.3786], ["N", 0.6667, 0.6667, 0.3786], ["N", 0.8333, 1.0, 0.3786], ["N", 0.6667, 0.1667, 0.3786], ["N", 0.8333, 0.5, 0.3786], ["N", 0.0, 0.8333, 0.3786], ["N", 1.0, 0.3333, 0.3786], ["H", 0.3333, 1.0, 0.3559], ["H", 0.1667, 0.1667, 0.3559], ["H", 0.3333, 0.5, 0.3559], ["H", 0.5, 0.8333, 0.3559], ["H", 0.6667, 0.6667, 0.3559], ["H", 0.6667, 0.1667, 0.3559], ["H", 0.8333, 0.5, 0.3559], ["H", 0.0, 0.8333, 0.3559], ["H", 1.0, 0.3333, 0.3559], ["Ga", 0.0016, 0.5002, 0.0013], ["Ga", 0.1693, 0.8364, 0.0012], ["Ga", 0.0033, 0.0015, 0.0007], ["Ga", 0.1731, 0.3394, 0.0002], ["Ga", 0.3368, 0.6696, 0.999], ["Ga", 0.3379, 0.1704, 0.9981], ["Ga", 0.5028, 0.4982, 0.0019], ["Ga", 0.6694, 0.8313, 0.0002], ["Ga", 0.5013, 0.9993, 0.9978], ["Ga", 0.668, 0.3319, 0.0008], ["Ga", 0.8322, 0.6623, 0.0006], ["Ga", 0.829, 0.1596, 0.9981], ["N", 0.1689, 0.6682, 0.0146], ["N", 0.3376, 0.0029, 0.0136], ["N", 0.1697, 0.1692, 0.0135], ["N", 0.3372, 0.5035, 0.0148], ["N", 0.504, 0.8359, 0.0134], ["N", 0.5024, 0.332, 0.015], ["N", 0.6678, 0.666, 0.015], ["N", 0.836, 0.9994, 0.014], ["N", 0.6664, 0.1641, 0.0136], ["N", 0.8345, 0.4982, 0.0148], ["N", 0.0007, 0.8334, 0.0141], ["N", 0.9993, 0.3294, 0.0127], ["Ga", 0.1674, 0.667, 0.0578], ["Ga", 0.3349, 0.0011, 0.0571], ["Ga", 0.1676, 0.1671, 0.0573], ["Ga", 0.3338, 0.5009, 0.0579], ["Ga", 0.5004, 0.8341, 0.0571], ["Ga", 0.5, 0.3326, 0.0579], ["Ga", 0.6668, 0.6669, 0.058], ["Ga", 0.8336, 0.0003, 0.0575], ["Ga", 0.6663, 0.1657, 0.0572], ["Ga", 0.8332, 0.4998, 0.058], ["Ga", 1.0, 0.8333, 0.0577], ["Ga", 0.9994, 0.332, 0.0571], ["N", 0.0, 0.5, 0.072], ["N", 0.1667, 0.8333, 0.072], ["N", 0.0, 0.0, 0.072], ["N", 0.1667, 0.3333, 0.072], ["N", 0.3333, 0.6667, 0.072], ["N", 0.3333, 0.1667, 0.072], ["N", 0.5, 0.5, 0.072], ["N", 0.6667, 0.8333, 0.072], ["N", 0.5, 0.0, 0.072], ["N", 0.6667, 0.3333, 0.072], ["N", 0.8333, 0.6667, 0.072], ["N", 0.8333, 0.1667, 0.072], ["Ga", 0.0, 0.5, 0.1155], ["Ga", 0.1667, 0.8333, 0.1155], ["Ga", 0.0, 0.0, 0.1155], ["Ga", 0.1667, 0.3333, 0.1155], ["Ga", 0.3333, 0.6667, 0.1155], ["Ga", 0.3333, 0.1667, 0.1155], ["Ga", 0.5, 0.5, 0.1155], ["Ga", 0.6667, 0.8333, 0.1155], ["Ga", 0.5, 0.0, 0.1155], ["Ga", 0.6667, 0.3333, 0.1155], ["Ga", 0.8333, 0.6667, 0.1155], ["Ga", 0.8333, 0.1667, 0.1155], ["N", 0.1667, 0.6667, 0.1297], ["N", 0.3333, 1.0, 0.1297], ["N", 0.1667, 0.1667, 0.1297], ["N", 0.3333, 0.5, 0.1297], ["N", 0.5, 0.8333, 0.1297], ["N", 0.5, 0.3333, 0.1297], ["N", 0.6667, 0.6667, 0.1297], ["N", 0.8333, 1.0, 0.1297], ["N", 0.6667, 0.1667, 0.1297], ["N", 0.8333, 0.5, 0.1297], ["N", 0.0, 0.8333, 0.1297], ["N", 1.0, 0.3333, 0.1297], ["Ga", 0.1667, 0.6667, 0.1732], ["Ga", 0.3333, 1.0, 0.1732], ["Ga", 0.1667, 0.1667, 0.1732], ["Ga", 0.3333, 0.5, 0.1732], ["Ga", 0.5, 0.8333, 0.1732], ["Ga", 0.5, 0.3333, 0.1732], ["Ga", 0.6667, 0.6667, 0.1732], ["Ga", 0.8333, 1.0, 0.1732], ["Ga", 0.6667, 0.1667, 0.1732], ["Ga", 0.8333, 0.5, 0.1732], ["Ga", 0.0, 0.8333, 0.1732], ["Ga", 1.0, 0.3333, 0.1732], ["N", 0.0, 0.5, 0.1874], ["N", 0.1667, 0.8333, 0.1874], ["N", 0.0, 0.0, 0.1874], ["N", 0.1667, 0.3333, 0.1874], ["N", 0.3333, 0.6667, 0.1874], ["N", 0.3333, 0.1667, 0.1874], ["N", 0.5, 0.5, 0.1874], ["N", 0.6667, 0.8333, 0.1874], ["N", 0.5, 0.0, 0.1874], ["N", 0.6667, 0.3333, 0.1874], ["N", 0.8333, 0.6667, 0.1874], ["N", 0.8333, 0.1667, 0.1874], ["Ga", 0.0, 0.5, 0.231], ["Ga", 0.1667, 0.8333, 0.231], ["Ga", 0.0, 0.0, 0.231], ["Ga", 0.1667, 0.3333, 0.231], ["Ga", 0.3333, 0.6667, 0.231], ["Ga", 0.3333, 0.1667, 0.231], ["Ga", 0.5, 0.5, 0.231], ["Ga", 0.6667, 0.8333, 0.231], ["Ga", 0.5, 0.0, 0.231], ["Ga", 0.6667, 0.3333, 0.231], ["Ga", 0.8333, 0.6667, 0.231], ["Ga", 0.8333, 0.1667, 0.231], ["N", 0.1667, 0.6667, 0.2452], ["N", 0.3333, 1.0, 0.2452], ["N", 0.1667, 0.1667, 0.2452], ["N", 0.3333, 0.5, 0.2452], ["N", 0.5, 0.8333, 0.2452], ["N", 0.5, 0.3333, 0.2452], ["N", 0.6667, 0.6667, 0.2452], ["N", 0.8333, 1.0, 0.2452], ["N", 0.6667, 0.1667, 0.2452], ["N", 0.8333, 0.5, 0.2452], ["N", 0.0, 0.8333, 0.2452], ["N", 1.0, 0.3333, 0.2452], ["H", 0.3333, 1.0, 0.2679], ["H", 0.1667, 0.1667, 0.2679], ["H", 0.3333, 0.5, 0.2679], ["H", 0.5, 0.8333, 0.2679], ["H", 0.6667, 0.6667, 0.2679], ["H", 0.6667, 0.1667, 0.2679], ["H", 0.8333, 0.5, 0.2679], ["H", 0.0, 0.8333, 0.2679], ["H", 1.0, 0.3333, 0.2679], ["Zr", 0.3106, 0.6116, 0.8123], ["O", 0.7498, 0.6642, 0.8536], ["O", 0.6902, 0.836, 0.959], ["O", 0.2036, 0.0658, 0.9036], ["Zr", 0.1277, 0.1859, 0.8097], ["Zr", 0.068, 0.5768, 0.7543], ["N", 0.8223, 0.8498, 0.7856], ["O", 0.4955, 0.9904, 0.955], ["Zr", 0.1805, 0.3738, 0.8752], ["N", 0.323, 0.1664, 0.6689], ["O", 0.7016, 0.9247, 0.8466], ["N", 0.9444, 0.1614, 0.7909], ["O", 0.1653, 0.9809, 0.7261], ["O", 0.4659, 0.1591, 0.7225], ["La", 0.5425, 0.0208, 0.8602], ["O", 0.921, 0.4048, 0.7786], ["O", 0.4008, 0.0536, 0.7769], ["O", 0.6545, 0.3179, 0.7659], ["O", 0.8269, 0.6651, 0.663], ["Zr", 0.6498, 0.961, 0.9293], ["O", 0.5036, 0.8286, 0.8927], ["O", 0.0145, 0.238, 0.8464], ["N", 0.0392, 0.2281, 0.9046], ["N", 0.5922, 0.9382, 0.7767], ["Zr", 0.8761, 0.0758, 0.8775], ["N", 0.0442, 0.7481, 0.8445], ["N", 0.3348, 0.2979, 0.784], ["Zr", 0.8208, 0.327, 0.6884], ["O", 0.5307, 0.9932, 0.6645], ["Zr", 0.4665, 0.4426, 0.8141], ["Zr", 0.7563, 0.9896, 0.8038], ["O", 0.247, 0.8393, 0.9031], ["O", 0.4537, 0.5976, 0.7796], ["N", 0.7307, 0.1154, 0.8961], ["N", 0.1115, 0.4222, 0.7331], ["N", 0.9581, 0.6823, 0.7747], ["Zr", 0.964, 0.9128, 0.7482], ["O", 0.1521, 0.697, 0.7161], ["O", 0.031, 0.5711, 0.8984], ["O", 0.5026, 0.4851, 0.9608], ["O", 0.6727, 0.8278, 0.6638], ["N", 0.1806, 0.4096, 0.7953], ["Zr", 0.3827, 0.5384, 0.935], ["Zr", 0.135, 0.1597, 0.6894], ["La", 0.8529, 0.3289, 0.9263], ["O", 0.0089, 0.0045, 0.9578], ["O", 0.1273, 0.0237, 0.7829], ["La", 0.2171, 0.8711, 0.8041], ["N", 0.7162, 0.1715, 0.8197], ["O", 0.206, 0.3577, 0.9588], ["O", 0.8786, 0.4914, 0.7226], ["O", 0.3144, 0.2946, 0.7231], ["O", 0.0117, 0.0069, 0.8457], ["O", 0.7317, 0.4507, 0.9039], ["Zr", 0.2043, 0.5243, 0.6897], ["O", 0.2822, 0.3071, 0.8447], ["Zr", 0.1613, 0.1852, 0.9346], ["Zr", 0.8763, 0.5897, 0.875], ["Zr", 0.9876, 0.6698, 0.6892], ["N", 0.3312, 0.6672, 0.9571], ["Zr", 0.858, 0.8233, 0.9371], ["O", 0.0093, 0.5094, 0.9601], ["O", 0.2933, 0.0302, 0.8497], ["O", 0.8214, 0.6604, 0.9602], ["N", 0.76, 0.1697, 0.7237], ["O", 0.5564, 0.5984, 0.9076], ["O", 0.8695, 0.7319, 0.7193], ["O", 0.4617, 0.5994, 0.8401], ["N", 0.9979, 0.5009, 0.6686], ["Zr", 0.6868, 0.678, 0.69], ["Zr", 0.6766, 0.9878, 0.6907], ["O", 0.1818, 0.8419, 0.9597], ["Zr", 0.5353, 0.7736, 0.7485], ["Zr", 0.7583, 0.5304, 0.7514], ["Zr", 0.9458, 0.2291, 0.7475], ["O", 0.6701, 0.3322, 0.9595], ["O", 0.5261, 0.5081, 0.6666], ["Zr", 0.9807, 0.362, 0.8181], ["O", 0.9491, 0.7738, 0.9018], ["N", 0.3421, 0.1776, 0.956], ["Zr", 0.3508, 0.0264, 0.9322], ["O", 0.6932, 0.8313, 0.7201], ["O", 0.5285, 0.3171, 0.8375], ["Zr", 0.6925, 0.3326, 0.8116], ["N", 0.1692, 0.3449, 0.6691], ["O", 0.3309, 0.3429, 0.9049], ["N", 0.995, 0.0931, 0.7282], ["N", 0.6596, 0.3286, 0.6692], ["Zr", 0.56, 0.3721, 0.9313], ["O", 0.3476, 0.7966, 0.837], ["O", 0.0017, 0.0127, 0.6639], ["Zr", 0.3075, 0.1406, 0.7531], ["Zr", 0.2267, 0.6897, 0.8727], ["Zr", 0.3727, 0.2121, 0.8724], ["Zr", 0.5832, 0.1014, 0.7531], ["Zr", 0.8564, 0.7182, 0.811], ["O", 0.6115, 0.5133, 0.7225], ["Zr", 0.088, 0.9142, 0.8708], ["O", 0.8179, 0.1612, 0.6649], ["O", 0.6756, 0.5327, 0.7962], ["O", 0.5066, 0.92, 0.7221], ["Zr", 0.4875, 0.3216, 0.6907], ["O", 0.2461, 0.6956, 0.7783], ["O", 0.1304, 0.8165, 0.6629], ["La", 0.3279, 0.9373, 0.6929], ["O", 0.261, 0.5586, 0.901], ["O", 0.7951, 0.1328, 0.9574], ["N", 0.1512, 0.5161, 0.8453], ["O", 0.8576, 0.4595, 0.8379], ["Zr", 0.6189, 0.7339, 0.8743], ["N", 0.7805, 0.8946, 0.9027], ["O", 0.322, 0.6866, 0.6642], ["Zr", 0.1634, 0.6733, 0.9388], ["N", 0.4903, 0.1849, 0.9028], ["O", 0.3898, 0.602, 0.7222], ["Zr", 0.2979, 0.4359, 0.7526]]}, "definitions": "The barrier for holes is the channel's valence edge less the insulator's, and that for electrons is the insulator's conduction edge less the channel's. By our own rule, the glass's valence edge passes over one filled level for every 20 anions, which in oxides usually puts it 0.2 to 0.7 eV under the highest, and with nitrogen can put it further. Its conduction edge passes over up to as many empty levels that are spread over fewer than ten atoms.", "run_times": ["r²SCAN and HSE06 on the channel's crystal (4 atoms): 11 s on 16 vCPUs (Intel Xeon).", "melt, quench and vibrations of the glass with PET-MAD, 6 runs (105 atoms): 1,025 to 2,297 s each on 4 vCPUs (AMD EPYC, Intel Xeon).", "r²SCAN relaxation of the glass in the DFT code, 6 runs (105 atoms): 281 to 711 s each on 16 vCPUs (AMD EPYC, Intel Xeon).", "levels of the glass in the DFT code, once with HSE06 and twice with dielectric-dependent PBE0, 6 runs (105 atoms): 314 to 568 s each on 16 vCPUs (AMD EPYC, Intel Xeon).", "melt and quench of the insulator on the channel with PET-MAD, 10 runs (284 atoms): 699 to 1,599 s each on 16 vCPUs (AMD EPYC, Intel Xeon).", "r²SCAN relaxation of the stack in the DFT code, 10 runs (374 atoms): 461 to 2,555 s each on 16 vCPUs (AMD EPYC, Intel Xeon)."]}